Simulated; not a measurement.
{"formula": "SmMgPd", "space_group": "P-62m", "property": "surface energy and work function", "of": {"face": "(1 1 -2 0)", "terminations": ["half a plane of Mg, with 2 Sm at 0.24 Å beneath it as cut", "half a plane of Mg, with 2 Mg at 1.07 Å beneath it as cut"]}, "method": {"name": "r²SCAN on a slab", "program": "our DFT code", "known_error": "In our r²SCAN tests, work functions were 0.2 eV too low on average and up to 0.7 (37 faces of 16 crystals), and five elements' mean surface energies within 21% of measurement; compounds' are untested."}, "notes": ["The surface stress is rough: in our test on one face of a metal, it went from 0.8 to 1.9 N/m with the mesh and the thickness.", "The cut leaves half of one plane on each side, and a face that ends in a whole plane can have very different values.", "The cut breaks 20.8 Sm–Mg (3.30 to 3.40 Å), 9.4 Sm–Pd (3.04 to 3.15 Å), 7.6 Mg–Pd (2.71 to 2.95 Å) and 1.9 Mg–Mg (3.15 Å) bonds per nm², for the two new faces together.", "The slab's two sides differ, so its energy and stress are their means, and any pair of numbers is in the order of the terminations.", "The slab is bare and stoichiometric. A learned potential (PET-OMat) chose its cut and starting positions, from which r²SCAN relaxed it, with its middle held. A reconstruction may have been missed, and no other thickness was tried.", "The remaining notes are on the crystal's structure and ground state.", "Sm is calculated as trivalent, with its 4f electrons held in the core, so their moment and levels are left out. Its PAW file is pslibrary's, regenerated with an added f projector that was set by agreement with VASP."], "structure": {"cell": {"a": 7.595, "c": 4.025}, "sites": [["Sm", "3f", 0.4153, 0, 0], ["Mg", "3g", 0.7604, 0, 0.5], ["Pd", "1a", 0, 0, 0], ["Pd", "2d", "1/3", "2/3", 0.5]], "relaxed_in": "r²SCAN", "starting_structure": "a calculated one from the Materials Project", "slab": {"atoms": 54, "thickness_A": 11.4, "surface_cell": {"a": 4.02, "b": 26.31, "gamma": 90.0}}}, "values": {"mean_surface_energy_J_per_m2": 1.09, "work_function_eV": [2.84, 3.27], "mean_tensile_surface_stress_averaged_over_directions_N_per_m": 1.1, "outer_atoms_move_out_from_slab_middle_A": [{"Mg": 0.0}, {"Mg": -0.16}]}, "ground_state": {"method": "r²SCAN", "program": "our DFT code", "energy_above_hull_meV_per_atom": 0, "magnetic_order_without_4f_moments": "none"}, "notes_on_the_results": {"notes": ["Another cut of this face gives 1.03 J/m², as the mean of its two sides."]}, "run_times": {"this_property": ["The learned potential PET-OMat, first guess at the structure, which DFT may not use (9 atoms): 9 s on 4 vCPUs (Intel Xeon).", "The learned potential PET-OMat, screening and relaxations of candidate slabs, 3 runs (at most 112 atoms): from 24 s (1 face) to 3.0 min (10 faces) on 16 vCPUs (AMD EPYC), summing to 4.0 min.", "Our DFT code, r²SCAN relaxation in a fixed cell, 4 runs (cell with vacuum, 4 steps): from 28 s (18 atoms, 45 k-points) to 3.1 min (54 atoms, 18 k-points) on 16 vCPUs (AMD EPYC), summing to 4.6 min.", "Our DFT code, r²SCAN single point, 5 runs: from 35 s (18 atoms, 112 k-points, cell with vacuum) to 3.4 min (54 atoms, 42 k-points, cell with vacuum) on 16 vCPUs (AMD EPYC), summing to 6.8 min.", "Our DFT code, r²SCAN single point, 3 runs (9 atoms): from 43 s (1,088 k-points) to 2.4 min (1,260 k-points) on 4 vCPUs (AMD EPYC), summing to 5.4 min.", "Together these used 4.5 vCPU-hours.", "These runs were for 4 cuts of its faces together."]}}